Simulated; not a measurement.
{"formula": "Cu3NbSe4", "space_group": "P-43m", "property": "relaxed structure and ground state", "method": {"name": "r²SCAN", "program": "dft", "in_general": "The crystal is relaxed with density functional theory in a plane-wave PAW code, using r²SCAN, a meta-GGA functional, with spin. DFT starts from a learned potential's guess (PET-MAD or PET-OMat) where that lies near the starting structure, and from the starting structure too where the guess goes far. A few collinear magnetic orders are tried wherever a moment survives, and the relaxation keeps the starting symmetry unless such an order lowers it. All this is at 0 K, for perfectly ordered crystals, without zero-point energy, spin–orbit coupling, a Hubbard U or long-range dispersion forces."}, "structure": {"cell": {"a": 5.663}, "sites": [["Cu", "3c", 0, 0.5, 0.5], ["Nb", "1b", 0.5, 0.5, 0.5], ["Se", "4e", 0.2505, 0.2505, 0.2505]], "relaxed_in": "r²SCAN", "starting_structure": "a calculated one from the Materials Project", "before_relaxation": {"space_group": "P-43m", "cell": {"a": 5.665}, "sites": [["Cu", "3c", 0, 0.5, 0.5], ["Nb", "1b", 0.5, 0.5, 0.5], ["Se", "4e", 0.2499, 0.2499, 0.2499]]}}, "values": {"volume_Å3_per_atom": 22.7, "density_g_per_cm3": 5.48, "formation_energy_eV_per_atom": -0.609, "cohesive_energy_eV_per_atom": 4.14, "band_gap_eV": 1.54, "least_direct_gap_eV": 1.98, "magnetic_order": "none"}, "notes_on_the_results": {"notes": ["Relaxed Cu₃NbSe₄: space group P-43m, 8 atoms in the primitive cell, 22.70 Å³ per atom, 5.48 g/cm³", "Neighbours: Cu has 4 Se at 2.45 Å and 2 Nb at 2.83 Å [CuSe₄ tetrahedron]. Nb has 4 Se at 2.45 Å and 6 Cu at 2.83 Å [NbSe₄ tetrahedron]. Se has 1 Nb at 2.45 Å and 3 Cu at 2.45 Å.", "Formation energy: −0.609 eV per atom, from fcc Cu (space group Fm-3m), bcc Nb (space group Im-3m) and trigonal Se (space group P3_121).", "Magnetism: no moments survive from a start with parallel spins.", "Band gap (r²SCAN): 1.54 eV, indirect, from R to X. The least direct gap is 1.98 eV, at X."]}, "run_times": {"this_calculation": ["r²SCAN single point, 2 runs (8 atoms): 8 s (256 k-points) and 18 s (54 k-points, spin-polarised) on 4 vCPUs (Intel Xeon).", "r²SCAN relaxation (8 atoms, 54 k-points, 4 steps): 12 s on 4 vCPUs (Intel Xeon Platinum 8259CL).", "r²SCAN single point with band energies, 2 runs (8 atoms, 54 k-points): 7 s (bands at 12 k-points) and 8 s (bands at 28 k-points) on 4 vCPUs.", "Together these used 3.5 vCPU-minutes."]}}